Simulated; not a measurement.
{"formula": "Ag4ZnGa7", "space_group": "P-3m1", "property": "orbital make-up of the electronic states", "method": {"name": "r²SCAN, with Löwdin's projections of the states", "program": "our DFT code", "known_error": "In our tests on 61 crystals, our DFT code and VASP agreed within 0.05 eV on a centre and 1 point on a share nine times in ten, but another choice of orbitals often changes a share by 10 to 60% of itself, and typically moves a centre by 0.1 eV, or by 0.3 for an early metal's d and 0.7 for a metal's p."}, "notes": ["Our DFT code projects the states on free atoms' orbitals, made orthogonal by Löwdin's method, and our own script averages over energy, so counts and shares are approximate.", "A shell's centre is the mean energy of the middle 80% of its filled states, over all its element's atoms, and its marks are the means around their 10% and 90% points. Its count includes its share of the bonds, so a formally empty shell has one too.", "In our tests against measurement (in arXiv:1505.05245 and arXiv:2007.11150), r²SCAN put the d states of Zn and Cd 1.6 to 3.2 eV too high.", "Energies are from the Fermi level, and states are counted down to −12 eV, or −17 for Zn 3d, Ga 4s and Ga 4p. A shell may have gaps between its marks, so its centre is a mean and needn't be a level. Weight in a distant band can pull a mark far out, and the centre too.", "Densities of states are of both spins, and are converged to about 5%, except beside narrow peaks and in dips. Those at the Fermi level are averaged over about 0.1 eV, so beside a steep edge they take in its tail.", "The rest of the states lies in shells that aren't named, such as most elements' outer s, or in no orbital, as between the atoms. Most metals' empty p shells aren't projected on, so their neighbours' counts and shares take in part of that weight."], "values": {"filled_shells": {"Ag 4d": {"electrons_per_atom": 9.8, "centre_eV": -5.39, "lower_mark_eV": -6.6, "upper_mark_eV": -4.1}, "Zn 3d": {"electrons_per_atom": 10.0, "centre_eV": -7.81, "lower_mark_eV": -8.2, "upper_mark_eV": -7.4}, "Ga 4s": {"electrons_per_atom": 1.3, "centre_eV": -5.89, "lower_mark_eV": -10.0, "upper_mark_eV": -1.3}, "Ga 4p": {"electrons_per_atom": 2.2, "centre_eV": -4.04, "lower_mark_eV": -8.7, "upper_mark_eV": -0.7}}, "states_at_the_fermi_level_per_eV_per_atom": 0.29, "mean_states_per_eV_per_atom_in_ranges_from_the_fermi_level": {"−1.5 to 0 eV": 0.32, "−0.3 to 0 eV": 0.31, "0 to 0.3 eV": 0.27, "0 to 1.5 eV": 0.28}, "shares_at_the_fermi_level_percent": {"Ga 4p": 60, "Ga 4s": 20, "Ag 4d": 7, "the rest": 13}, "states_at_the_fermi_level_per_eV_per_atom_of_its_element": {"Ag 4d": 0.061, "Zn 3d": 0.012, "Ga 4s": 0.099, "Ga 4p": 0.3}}, "structure": {"cell": {"a": 3.03, "c": 25.569}, "sites": [["Ag", "2d", "1/3", "2/3", 0.1636], ["Ag", "2d", "1/3", "2/3", 0.4148], ["Zn", "1a", 0, 0, 0], ["Ga", "1b", 0, 0, 0.5], ["Ga", "2c", 0, 0, 0.2474], ["Ga", "2d", "1/3", "2/3", 0.6691], ["Ga", "2d", "1/3", "2/3", 0.9204]], "relaxed_in": "r²SCAN", "starting_structure": "a calculated one from the Alexandria database"}, "ground_state": {"method": "r²SCAN", "program": "our DFT code", "energy_above_hull_meV_per_atom": 65, "magnetic_order": "none"}, "notes_on_the_results": {"notes": ["Within 1.5 eV of the Fermi level the density of states, per eV and atom and averaged over about 0.1 eV, is highest (0.38) at −1.15 eV. Within 1.5 eV of the Fermi level it is lowest (0.25) at +0.55 eV."]}, "run_times": {"this_property": ["Our DFT code, r²SCAN single point with density of states (12 atoms, 507 k-points, 1,875-point k-mesh for the density of states): 26 s on 16 vCPUs (AMD EPYC)."]}}